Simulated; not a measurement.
{"formula": "Ba8Au5F", "space_group": "I-4", "property": "electric field gradients and quadrupole couplings", "method": {"name": "r²SCAN", "program": "dft", "known_error": "These runs use's own PAW data, which differ from the ground state's."}, "notes": ["The gradients are for atoms at rest. Vzz is the tensor's principal value of largest size. A coupling is the size of eQVzz/h, for the isotope's tabulated quadrupole moment Q (Stone, IAEA, INDC(NDS)-0833, 2021). A site's number counts its element's sites in the structure's order.", "Spin–orbit coupling is left out, which can move the gradients at and beside Au. In our tests it moved some heavy elements' by next to nothing, and Bi's in Bi₂Se₃ by over half."], "caution": "Some of these results are doubtful; see the notes after them.", "structure": {"cell": {"a": 11.05, "c": 9.647}, "sites": [["Ba", "8g", 0.0412, 0.2676, 0.3512], ["Ba", "8g", 0.0528, 0.2534, 0.8642], ["Au", "2a", 0, 0, 0], ["Au", "8g", 0.2424, 0.2529, 0.6072], ["F", "2c", 0, 0.5, 0.25]], "relaxed_in": "r²SCAN", "starting_structure": "a calculated one from the Alexandria database"}, "values": {"sites": {"Ba1": {"Vzz_1e21_V_per_m2": 4.88, "asymmetry": 0.28, "isotope": "137Ba", "quadrupole_coupling_size_MHz": 27.9, "highest_NQR_line_MHz": 14.1}, "Ba2": {"Vzz_1e21_V_per_m2": 4.88, "asymmetry": 0.7, "isotope": "137Ba", "quadrupole_coupling_size_MHz": 27.8, "highest_NQR_line_MHz": 15.0}, "Au1": {"Vzz_1e21_V_per_m2": -10.5, "asymmetry": 0.0, "Vzz_axis": "along c", "isotope": "197Au", "quadrupole_coupling_size_MHz": 140, "highest_NQR_line_MHz": 69.8}, "Au2": {"Vzz_1e21_V_per_m2": 8.57, "asymmetry": 0.85, "Vzz_axis": "at 15° to its shortest bond (to Ba)", "isotope": "197Au", "quadrupole_coupling_size_MHz": 113, "highest_NQR_line_MHz": 63.1}, "F": {"Vzz_1e21_V_per_m2": -1.21, "asymmetry": 0.0}}}, "ground_state": {"method": "r²SCAN", "program": "dft", "energy_above_hull_meV_per_atom": 95, "magnetic_order": "none"}, "notes_on_the_results": {"notes": ["At Au2, a coarser mesh of k-points changes the gradient by 7%.", "By Löwdin's projections in the DFT code, Au1's d orbitals hold 9.72 electrons, and dxy + dx²−y² − (dxz + dyz)/2 − dz² is −0.02, with z along the axis of Vzz; Au2's d orbitals hold 9.70 electrons, and dxy + dx²−y² − (dxz + dyz)/2 − dz² is +0.01, with z along the axis of Vzz. These counts move charge from anions to cations, so they compare only between sites with like neighbours, and to about 0.03 electron. A positive imbalance makes Vzz more positive, but uneven p orbitals, which aren't counted, often outweigh it.", "The gradient at Au1 and Au2 is less sure than the known error says. Those of linear gold(I) were 11 to 38% too small, and those of square-planar gold(III) up to 1.9 mm/s off, most of all where the measured one is near zero.", "At Ba1, Ba2 and F, a coarser mesh of k-points may change the gradient by up to a quarter, or by 0.04 × 10²¹ V/m² where it is small.", "Where the asymmetry is near 1, Vzz's sign and axis say little."]}, "run_times": {"this_property": ["r²SCAN single point with electric field gradients (14 atoms, 7×7×7 k-mesh): 1.9 min on 4 vCPUs (Intel Xeon).", "r²SCAN single point with electric field gradients on a coarser k-mesh as a check (14 atoms, 192 k-points): 2.2 min on 4 vCPUs (Intel Xeon).", "r²SCAN single point (14 atoms, 192 k-points): 45 s on 16 vCPUs (Intel Xeon).", "Together these used 28 vCPU-minutes."]}}